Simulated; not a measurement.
{"material": "amorphous SiO₂/largely crystalline HfO₂ with an oxide layer of Dy, at 10.9×10¹⁴ cations/cm²", "family": "thinner and thicker dipole layers between amorphous silica and largely crystalline hafnia", "design": {"dopant": "Dy", "codopant": null, "share": 50, "cations": 12}, "added_cations_1e14_per_cm2": {"Dy": 10.88}, "method": "Learned potentials made this structure. NEP89 quenched the two films, and PET-MAD relaxed them, and then, with every mass set to 25 u, melted the middle of the stack at 5000 K, held it at 3200 K for 4.5 ps, cooled it to 1400 K in 9 ps and then to 100 K, and relaxed it. r²SCAN in our DFT code at 500 eV (PAW, Γ point, dipole correction) then relaxed it for up to 12 steps, towards 0.12 eV/Å. Atoms tagged 0 stayed where the potentials put them, and those tagged 2 moved as one body. The undoped stacks' and crystalline oxides' values were calculated beforehand in our DFT code, with the same PAW files. A threshold shift is the vacuum step of a blank, which is the same stack with a layer of HfO₂, less this stack's. The learned potential is poor for open 4f shells, so it melted Y in place of Dy, and only the DFT relaxation tells the two apart. There Dy is trivalent, with its 4f electrons held in the core, so their levels are left out of the gap. The blank's layer has as many cations as this one. What HSE06 adds to the blank is taken from a blank with eight. No cell was tested for whether bonds still join the silica to the hafnia.", "check_against_measurements": "At this dose the method failed its check. With La, Al and Y, mean shifts from the blank were 0.37 V off, where predicting no shift gives 0.29, though the three came out in the measured order. From the stack with no layer, which wasn't the check's zero, they were 0.20 V off. The measured values were interpolated or scaled from other doses, and the other elements and quantities are unchecked at this one. Measured with Dy alone, in other stacks: about −0.25 V from a 1 nm cap, of which an unknown share reached the interface (Van Elshocht et al., Journal of Vacuum Science and Technology B 27, 209, 2009).", "limits": "There is no silicon channel, gate metal or fixed charge, and the layer was put at the interface by hand. The potentials have no explicit long-range electrostatics. PET-MAD's energies favour large dipoles more than r²SCAN's do, so it probably exaggerates differences between layers. The slab's free faces can set its gap. The melt's height is fixed by an assumed volume for each oxide, which the added thickness mostly repeats.", "note": "This is one small glass. Its step scatters from glass to glass by 0.6 to 1.2 V, depending on the layer, so only the mean of many is a prediction. A state's shares are as our DFT code divides it among the atoms, and another division would give other shares.", "caution": "Some of these results are doubtful; see the notes after them.", "zero_of_the_shifts": "The blank only adds HfO₂ to HfO₂, which should shift nothing, yet its vacuum step lies 0.41 ± 0.05 V from that of the stack with no layer, for an unknown cause. So the zero of these shifts is unsure by about that much, and those from the blank were mostly more negative than the measured ones.", "threshold_shift_of_all_cells_V": {"mean": -0.648, "standard_error": 0.07, "cells": 127, "mean_from_the_stack_with_no_layer": -0.243}, "r2SCAN": {"vacuum_step_hafnia_less_silica_eV": -1.171, "slab_gap_eV": 4.178, "highest_filled_state_shares": {"O": 0.95, "Si": 0.0, "Hf": 0.01, "Dy": 0.04}, "lowest_empty_state_shares": {"O": 0.4, "Si": 0.0, "Hf": 0.6, "Dy": 0.0}, "threshold_shift_V": -0.485, "largest_force_left_eV_per_angstrom": 0.153, "dopants": {"Dy": {"effective_coordination_number": 4.88, "oxygen_bond_angstrom": 2.234, "share_of_its_oxygens_on_Si": 0.47, "share_of_its_oxygens_on_Hf": 0.36}}, "Si_O_Si_bridges": 42, "oxygens_on_one_Si": 13, "O_O_bonds": 0}, "structure_from_the_learned_potentials": {"cell_angstrom": [10.5, 10.5, 31.0], "elements": "O Si O O Si O O O O O O O Si Si O O Si Si O O Si O O O O O O Si Si O Si Si O Si Si Si O Si O O O Si Si O O O O O Si Si O O Si Si O O O O O O Si O O O O Si O O O O Si O O O O Hf O O Hf O O O O O O O Hf O O O O O O Hf O O O O Hf O O O Hf Hf O O Hf Hf O O O O O O O O Hf O Hf O Hf Hf O Hf O Hf O Hf O Hf Hf O Hf O O Hf O Hf Hf O O Hf O Hf O O Dy Dy Dy Dy O O O O O O Dy Dy O Dy Dy O O O O Dy Dy Dy O O O O Dy O", "tags": "111010100010011100000100100111111011000101011111000100100001010010110010122222112211112221212122112212111122211111121222122221212111212122211211111111111111111111111111111111", "positions_angstrom": [[2.086, 7.982, 10.586], [4.939, 9.224, 11.997], [0.496, 4.116, 12.584], [10.174, 3.996, 5.465], [6.832, 2.651, 13.834], [6.128, 1.006, 5.942], [2.676, 2.279, 9.711], [4.032, 7.667, 8.566], [0.287, 7.834, 7.78], [8.171, 8.088, 8.13], [5.492, 8.07, 17.864], [9.475, 1.37, 5.856], [5.433, 10.312, 6.837], [3.173, 3.776, 9.695], [9.761, 8.748, 10.104], [8.677, 10.222, 12.068], [9.619, 8.668, 8.53], [2.504, 10.096, 7.098], [2.319, 4.42, 5.843], [2.261, 8.677, 6.296], [0.765, 8.012, 6.236], [3.663, 4.821, 13.017], [1.303, 0.606, 6.726], [10.314, 9.224, 5.625], [6.916, 6.969, 10.225], [5.412, 8.695, 6.519], [7.575, 3.194, 5.766], [1.096, 7.523, 11.846], [5.517, 8.524, 16.235], [2.116, 4.792, 10.431], [6.607, 6.697, 11.788], [7.294, 0.714, 11.479], [6.142, 5.197, 12.105], [4.936, 7.294, 7.262], [4.869, 4.178, 12.166], [0.658, 4.746, 11.117], [6.409, 2.52, 8.069], [6.594, 1.3, 9.13], [6.242, 6.45, 7.709], [10.14, 4.075, 10.056], [8.523, 5.543, 8.688], [10.041, 9.82, 11.304], [10.264, 0.127, 6.51], [8.002, 0.906, 9.938], [0.15, 6.307, 11.311], [4.374, 9.655, 15.964], [4.514, 3.92, 10.622], [5.257, 7.608, 12.229], [9.132, 2.937, 6.173], [0.816, 5.0, 6.097], [6.099, 10.469, 8.32], [4.224, 9.427, 10.536], [6.217, 2.586, 6.444], [9.75, 4.507, 8.562], [1.864, 7.078, 13.145], [9.269, 3.171, 7.777], [0.504, 5.069, 7.695], [4.152, 6.164, 6.385], [0.719, 6.55, 5.532], [5.851, 1.382, 10.602], [3.755, 4.588, 6.616], [7.84, 7.01, 12.77], [2.544, 9.824, 8.69], [3.454, 4.271, 8.18], [0.634, 0.404, 11.029], [7.463, 6.754, 8.702], [7.706, 3.89, 14.3], [7.575, 1.803, 12.671], [3.888, 0.28, 6.696], [4.923, 3.544, 6.117], [3.184, 8.609, 9.57], [9.679, 10.195, 7.972], [1.256, 9.3, 19.742], [2.854, 2.482, 23.515], [0.128, 2.473, 23.71], [4.258, 7.723, 24.005], [2.886, 0.725, 25.466], [8.138, 0.725, 25.467], [0.012, 4.377, 19.889], [9.136, 5.869, 19.846], [0.122, 5.97, 23.714], [8.132, 4.224, 25.481], [3.83, 2.497, 19.944], [6.262, 1.765, 15.102], [0.216, 4.597, 15.306], [1.484, 4.069, 21.263], [9.505, 4.22, 24.006], [2.882, 4.222, 25.476], [0.447, 0.718, 25.525], [9.846, 7.734, 18.032], [2.845, 5.968, 23.518], [1.18, 6.138, 19.852], [8.095, 5.968, 23.52], [7.837, 5.918, 21.387], [8.104, 2.484, 23.52], [0.128, 9.468, 23.706], [6.749, 0.8, 21.571], [2.387, 7.67, 17.336], [1.596, 2.473, 25.098], [8.134, 7.721, 25.471], [1.471, 7.739, 21.718], [5.693, 7.728, 25.535], [5.328, 7.746, 20.178], [0.076, 0.636, 19.834], [9.255, 4.21, 21.851], [4.001, 4.297, 21.81], [4.258, 4.224, 24.005], [6.846, 2.476, 25.102], [5.374, 9.473, 23.714], [3.914, 9.442, 19.89], [9.273, 0.713, 21.836], [6.75, 4.15, 21.515], [9.556, 2.468, 19.856], [6.491, 2.475, 19.647], [9.185, 9.581, 19.834], [0.443, 7.721, 25.53], [5.244, 4.247, 20.049], [5.698, 0.724, 25.528], [9.51, 7.719, 24.002], [5.691, 4.224, 25.534], [7.881, 9.547, 21.438], [4.264, 0.726, 24.002], [2.882, 7.721, 25.473], [6.842, 5.973, 25.106], [5.379, 2.477, 23.713], [8.003, 2.48, 21.333], [5.371, 5.976, 23.719], [2.535, 9.416, 21.414], [2.852, 9.472, 23.517], [2.58, 6.035, 21.343], [10.427, 7.701, 20.009], [3.901, 6.11, 19.766], [1.594, 9.468, 25.098], [1.458, 0.849, 21.301], [8.104, 9.471, 23.518], [2.666, 2.478, 21.526], [0.44, 4.22, 25.532], [9.515, 0.72, 24.0], [6.844, 9.473, 25.1], [3.989, 0.699, 21.853], [2.785, 5.511, 15.643], [1.59, 5.968, 25.102], [4.008, 7.725, 21.818], [5.232, 0.74, 20.136], [1.466, 0.996, 18.392], [3.854, 9.778, 13.026], [2.908, 9.685, 17.914], [7.959, 9.056, 17.952], [2.665, 0.883, 11.265], [2.02, 3.734, 14.302], [1.035, 4.121, 18.205], [6.513, 9.492, 19.817], [9.679, 7.164, 14.962], [4.747, 4.097, 18.017], [5.117, 7.095, 15.58], [0.11, 8.718, 12.42], [8.537, 8.623, 13.968], [0.624, 6.367, 16.576], [5.361, 2.937, 13.104], [3.706, 6.725, 13.991], [6.482, 1.953, 17.355], [6.73, 7.744, 21.632], [9.238, 7.74, 21.763], [6.39, 5.998, 19.827], [6.359, 9.946, 12.142], [9.366, 5.202, 13.825], [2.742, 2.77, 17.848], [4.012, 6.155, 17.352], [8.006, 0.585, 17.616], [7.052, 8.891, 15.784], [4.768, 0.855, 18.126], [2.974, 2.288, 15.8], [4.152, 1.032, 14.495], [2.737, 1.931, 13.092]]}, "structure_after_r2SCAN": {"cell_angstrom": [10.5, 10.5, 31.0], "elements": "O Si O O Si O O O O O O O Si Si O O Si Si O O Si O O O O O O Si Si O Si Si O Si Si Si O Si O O O Si Si O O O O O Si Si O O Si Si O O O O O O Si O O O O Si O O O O Si O O O O Hf O O Hf O O O O O O O Hf O O O O O O Hf O O O O Hf O O O Hf Hf O O Hf Hf O O O O O O O O Hf O Hf O Hf Hf O Hf O Hf O Hf O Hf Hf O Hf O O Hf O Hf Hf O O Hf O Hf O O Dy Dy Dy Dy O O O O O O Dy Dy O Dy Dy O O O O Dy Dy Dy O O O O Dy O", "tags": "111010100010011100000100100111111011000101011111000100100001010010110010122222112211112221212122112212111122211111121222122221212111212122211211111111111111111111111111111111", "positions_angstrom": [[2.325, 8.083, 10.745], [5.125, 9.376, 11.883], [0.598, 4.119, 12.587], [10.174, 3.996, 5.465], [7.128, 2.792, 13.664], [6.128, 1.006, 5.942], [2.962, 2.226, 9.655], [4.032, 7.667, 8.566], [0.287, 7.834, 7.78], [8.171, 8.088, 8.13], [5.831, 8.317, 17.589], [9.475, 1.37, 5.856], [5.433, 10.312, 6.837], [3.317, 3.756, 9.689], [9.82, 8.748, 10.103], [8.852, 10.379, 11.97], [9.619, 8.668, 8.53], [2.504, 10.096, 7.098], [2.319, 4.42, 5.843], [2.261, 8.677, 6.296], [0.765, 8.012, 6.236], [3.771, 4.955, 12.862], [1.303, 0.606, 6.726], [10.314, 9.224, 5.625], [6.938, 7.042, 10.195], [5.412, 8.695, 6.519], [7.575, 3.194, 5.766], [1.32, 7.655, 12.003], [6.008, 8.696, 15.98], [2.223, 4.711, 10.441], [6.747, 6.806, 11.764], [7.467, 0.844, 11.398], [6.254, 5.333, 12.125], [4.936, 7.294, 7.262], [5.006, 4.28, 12.088], [0.786, 4.781, 11.14], [6.409, 2.52, 8.069], [6.594, 1.3, 9.13], [6.242, 6.45, 7.709], [10.187, 4.225, 10.085], [8.523, 5.543, 8.688], [10.187, 9.915, 11.181], [10.264, 0.127, 6.51], [8.055, 0.945, 9.827], [0.442, 6.379, 11.489], [4.93, 9.855, 15.607], [4.696, 4.016, 10.54], [5.449, 7.778, 12.187], [9.132, 2.937, 6.173], [0.816, 5.0, 6.097], [6.099, 10.469, 8.32], [4.452, 9.49, 10.396], [6.217, 2.586, 6.444], [9.75, 4.507, 8.562], [2.024, 7.36, 13.408], [9.269, 3.171, 7.777], [0.504, 5.069, 7.695], [4.152, 6.164, 6.385], [0.719, 6.55, 5.532], [5.93, 1.426, 10.621], [3.755, 4.588, 6.616], [8.031, 7.109, 12.658], [2.544, 9.824, 8.69], [3.454, 4.271, 8.18], [0.736, 0.503, 10.823], [7.463, 6.754, 8.702], [7.964, 3.971, 14.342], [7.84, 2.091, 12.395], [3.888, 0.28, 6.696], [4.923, 3.544, 6.117], [3.294, 8.674, 9.573], [9.679, 10.195, 7.972], [2.154, 9.608, 19.368], [3.839, 2.839, 23.085], [1.113, 2.83, 23.279], [5.243, 8.08, 23.575], [3.871, 1.082, 25.036], [9.123, 1.082, 25.036], [0.99, 4.702, 19.555], [10.081, 6.19, 19.409], [1.107, 6.327, 23.284], [9.117, 4.581, 25.05], [4.827, 2.82, 19.574], [6.676, 1.742, 14.817], [0.544, 4.928, 15.216], [2.431, 4.46, 20.976], [10.49, 4.577, 23.575], [3.867, 4.579, 25.045], [1.432, 1.076, 25.094], [10.64, 8.136, 17.596], [3.83, 6.325, 23.088], [2.118, 6.494, 19.425], [9.08, 6.325, 23.089], [8.781, 6.275, 20.945], [9.09, 2.841, 23.089], [1.114, 9.825, 23.276], [7.705, 1.122, 21.092], [2.982, 8.016, 16.821], [2.581, 2.83, 24.667], [9.12, 8.078, 25.04], [2.418, 8.074, 21.338], [6.678, 8.085, 25.105], [6.212, 8.071, 19.748], [1.01, 0.982, 19.464], [10.214, 4.564, 21.426], [4.978, 4.627, 21.402], [5.243, 4.581, 23.574], [7.832, 2.833, 24.672], [6.359, 9.83, 23.283], [4.815, 9.846, 19.521], [10.236, 1.054, 21.415], [7.717, 4.494, 21.077], [10.499, 2.808, 19.456], [7.454, 2.823, 19.201], [10.084, 9.976, 19.382], [1.428, 8.078, 25.1], [6.198, 4.583, 19.628], [6.683, 1.081, 25.097], [10.495, 8.076, 23.572], [6.676, 4.581, 25.103], [8.814, 9.879, 20.996], [5.249, 1.083, 23.571], [3.868, 8.078, 25.042], [7.827, 6.33, 24.675], [6.364, 2.834, 23.282], [8.95, 2.822, 20.894], [6.356, 6.333, 23.288], [3.457, 9.766, 21.03], [3.837, 9.829, 23.086], [3.492, 6.377, 20.972], [11.322, 8.026, 19.536], [4.807, 6.4, 19.411], [2.58, 9.826, 24.667], [2.423, 1.206, 20.9], [9.089, 9.828, 23.087], [3.624, 2.839, 21.121], [1.426, 4.577, 25.101], [10.5, 1.078, 23.569], [7.83, 9.83, 24.669], [4.96, 1.076, 21.451], [3.234, 5.597, 15.465], [2.576, 6.325, 24.671], [4.953, 8.078, 21.4], [6.156, 1.087, 19.686], [2.393, 1.261, 18.034], [3.977, 9.932, 12.832], [3.699, 9.93, 17.57], [8.827, 9.521, 17.508], [2.772, 0.886, 11.219], [2.283, 3.843, 14.227], [2.182, 4.249, 18.067], [7.426, 9.794, 19.299], [9.937, 7.412, 14.675], [5.649, 4.412, 17.612], [5.603, 7.264, 15.319], [0.301, 8.899, 12.36], [8.72, 8.818, 13.731], [1.166, 6.909, 15.962], [5.594, 3.097, 13.056], [4.031, 6.843, 13.883], [7.349, 2.401, 16.867], [7.675, 8.11, 21.181], [10.19, 8.097, 21.303], [7.318, 6.351, 19.407], [6.539, 10.105, 12.165], [9.59, 5.363, 13.784], [3.776, 2.949, 17.505], [4.451, 6.371, 17.145], [8.893, 1.011, 17.038], [7.547, 9.08, 15.621], [5.664, 1.245, 17.685], [3.448, 2.432, 15.489], [4.546, 1.192, 14.198], [2.977, 2.107, 12.886]]}, "notes_on_the_results": {"known_limit": "Where our DFT code holds a lanthanide's 4f shell in the core, it uses pslibrary's PAW files with an added f projector. That projector was set by agreement with VASP, so a repeat in VASP isn't wholly independent. "}, "run_times": ["melt and quench of 2 cells with the learned potential PET-MAD, 64 runs (174 atoms): 2,479 to 5,408 s each on 4 vCPUs (AMD EPYC, Intel Xeon).", "r²SCAN relaxation in our DFT code, 127 runs (174 atoms): 151 to 1,354 s each on 16 vCPUs (AMD EPYC, Intel Xeon).", "HSE06 single point in our DFT code, 4 runs (174 atoms): 646 to 1,273 s each on 16 vCPUs (AMD EPYC, Intel Xeon)."]}